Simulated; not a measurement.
{"formula": "TiV2Ga", "space_group": "Cmcm", "property": "relaxed structure and formation energy", "method": {"name": "r²SCAN", "program": "our DFT code", "known_error": "On magnetic metals in our tests, it missed measured formation enthalpies by 0.08 eV per atom and volumes by 2% on average. Its competing phases and elements may have used any of our builds. Put on one zero, their energies agreed within 0.13 meV per atom in nine of ten, but about one magnetic run in fifty ended in another state."}, "notes": ["A learned potential took the relaxation's first steps, and DFT finished it. No distortion of lower symmetry was looked for, except any that an order of spins or orbitals brings, so the crystal may be unstable against one.", "The hull is built from a list of measured and predicted phases of these elements, in the same method. Most of those were relaxed by a learned potential and then loosely by DFT, which in a few left the potential's cell as it was.", "In our tests the cohesive energies of 22 transition metals missed by 0.4 eV per atom on average, and a compound carries its elements' errors in proportion.", "The states at the Fermi level are averaged over about 0.1 eV.", "A label such as V1 counts that element's sites, in the structure's order.", "The formation energy is relative to ω-Ti (lower in r²SCAN than its usual form), bcc V and α-Ga.", "Our list of phases has no other structure of this formula, so none was compared."], "caution": "Some of these results are doubtful; see the notes after them.", "structure": {"cell": {"a": 3.165, "b": 18.548, "c": 4.027}, "sites": [["Ti", "4c", 0, 0.1948, 0.25], ["V", "4c", 0, 0.5618, 0.25], ["V", "4c", 0, 0.9504, 0.25], ["Ga", "4c", 0, 0.3394, 0.25]], "relaxed_in": "r²SCAN", "before_relaxation": {"source": "a calculated one from the Alexandria database", "space_group": "Cmcm", "cell": {"a": 3.16, "b": 18.621, "c": 4.057}, "sites": [["Ti", "4c", 0, 0.1941, 0.25], ["V", "4c", 0, 0.5623, 0.25], ["V", "4c", 0, 0.9504, 0.25], ["Ga", "4c", 0, 0.3388, 0.25]]}}, "values": {"formation_energy_eV_per_atom": -0.266, "energy_above_hull_meV_per_atom": 53, "cohesive_energy_eV_per_atom": 4.48, "band_gap_eV": 0.0, "states_at_fermi_level_per_eV_per_atom": 0.98, "unenhanced_sommerfeld_coefficient_mJ_per_K2_per_mol_of_atoms": 2.31, "density_g_per_cm3": 6.17, "volume_Å3_per_atom": 14.78, "magnetic_order": "antiferromagnetic", "kind_of_order_is_decided_in_this_method": true, "net_moment_μB_per_formula_unit": 0.0, "dimensions_of_bonding": 3, "is_polar": false, "nearest_neighbours_Å": {"V–V": 2.57, "V–Ga": 2.6, "Ti–Ga": 2.64}, "neighbours": {"Ti": "5 Ga (4 at 2.64 and 1 at 2.68 Å), 4 V (2 at 2.93 and 2 at 3.36 Å) and 6 Ti (2 at 3.17 and 4 at 3.28 Å)", "V1": "10 V (6 at 2.57 to 2.60 and 4 at 3.05 to 3.17 Å), 2 Ga at 2.72 Å and 2 Ti at 2.93 Å", "V2": "10 V (8 at 2.57 to 2.73 and 2 at 3.17 Å), 2 Ga at 2.60 Å and 2 Ti at 3.36 Å", "Ga": "4 V (2 at 2.60 and 2 at 2.72 Å) and 5 Ti (4 at 2.64 and 1 at 2.68 Å)"}, "shortest_distances_of_other_pairs_Å": {"Ga–Ga": 3.17}, "lowest_mixture_of_other_formulas": [{"formula": "Ti3VGa2", "space_group": "P-3m1", "share_of_atoms": 0.5, "formation_energy_eV_per_atom": -0.447, "structure_is_by_analogy": true}, {"formula": "V7Ga", "space_group": "F4_132", "share_of_atoms": 0.333, "formation_energy_eV_per_atom": -0.147, "structure_is_from": "our own calculations"}, {"formula": "V3Ga", "space_group": "Fm-3m", "share_of_atoms": 0.167, "formation_energy_eV_per_atom": -0.278, "structure_is_from": "our own calculations"}], "energy_above_that_mixture_meV_per_atom": 53}, "repeats": [{"of": "relaxation and ground state", "report": ["VASP relaxed TiV₂Ga again in r²SCAN, from our DFT code's structure but with its own starting spins, with VASP's own PAW files and energies of the elements. Our DFT code's values are in brackets.", "It has space group Cmcm, with a = 3.161 Å (3.165 Å), b = 18.551 Å (18.548 Å), c = 4.033 Å (4.027 Å), and no atom shifted by more than 0.002 Å within the cell.", "Formation energy: −0.267 eV per atom (−0.266).", "Volume: 14.78 Å³ per atom (14.78).", "Gap: 0.00 eV (0.00).", "Net moment: 0.00 μB per formula unit (0.00).", "Largest site moment: 0.64 μB (0.62).", "Magnetism: antiferromagnetic, with no net moment. Spins are opposed in half of the V1–V1 pairs at 3.05 Å and in all at 3.16 Å. The spins form (111) layers 0.9 to 1.5 Å apart, two up and two down. The moments within atomic spheres, whose radii are about 0.4 of each atom's shortest bond and so grow with it, are Ti ±0.16, V1 ±0.64 μB. DFT often gives a metal weak moments that the real one lacks, so these may not be real.", "This is the lowest state found from 23 collinear starts. On the structure relaxed from parallel spins, rougher runs with fewer k-points give the states these energies in meV per magnetic atom, by the share of pairs that are opposed: half of V1–V1 at 3.04 Å and half at 7.43 Å (0.1 μB on Ti), −3.5; half of V1–V2 at 2.56 Å, none of V1–V1 at 3.04 Å and half at 7.43 Å (0.1 μB on Ti), −0.7; no moments, 0; all of V1–V2 at 2.56 Å, none of V1–V1 at 3.04 Å and all at 7.43 Å (no moment on Ti), +0.9. The order that ends lowest has half of Ti–V1 at 2.92 Å, half of V1–V1 at 3.04 Å and half at 7.43 Å opposed. With each relaxed and with the full k-points, this state lies 6.1 meV per magnetic atom below the state without moments. The list leaves out further states, from +0.2 up. The atoms that count as magnetic here are half of the V.", "This order shifts atoms by up to 0.01 Å, which is averaged out in the structure above."], "run_times": {"this_calculation": ["The learned potential PET-OMat, finite-difference Hessian to precondition DFT's relaxation, 7 runs: from 9 s to 13 s (both of those: 8 atoms) on 4 vCPUs, summing to 78 s."]}}], "notes_on_the_results": {"notes": ["The relaxed crystal is itself among the listed phases, one from Alexandria.", "DFT often gives a metal weak moments that the real one lacks, so this one's may not be real.", "In its magnetic order, a distortion shifts atoms by up to 0.01 Å, which is averaged out in the structure that is given."]}, "run_times": {"relaxation_and_ground_state": ["The learned potential PET-OMat, first guess at the structure, which DFT may not use (8 atoms): 16 s on 4 vCPUs (AMD EPYC).", "Our DFT code, r²SCAN single point, 6 runs (8 atoms): from 9 s (80 k-points, spin-polarised) to 29 s (720 k-points) on 4 vCPUs, summing to 1.9 min.", "Our DFT code, r²SCAN single point, 2 runs (16 atoms, 240 k-points, spin-polarised, light settings): 35 to 73 s each on 16 vCPUs (AMD EPYC).", "Our DFT code, r²SCAN relaxation (8 atoms, 384 k-points, 8 steps): 9 s on 16 vCPUs (AMD EPYC).", "Our DFT code, r²SCAN single point, 6 runs (8 atoms, spin-polarised): from 11 s (80 k-points) to 56 s (450 k-points, light settings) on 4 vCPUs (AMD EPYC), summing to 3.7 min.", "Our DFT code, r²SCAN single point, 13 runs (16 atoms, spin-polarised): from 19 s (225 k-points, light settings) to 57 s (240 k-points, light settings) on 16 vCPUs (AMD EPYC), summing to 7.0 min.", "Our DFT code, r²SCAN relaxation, 3 runs (spin-polarised, 6 steps): from 18 s (8 atoms, 384 k-points) to 66 s (16 atoms, 192 k-points) on 16 vCPUs (AMD EPYC), summing to 1.7 min.", "Our DFT code, r²SCAN single point with band energies (16 atoms, 400 k-points, bands at 496 k-points, spin-polarised): 1.7 min on 16 vCPUs (AMD EPYC).", "Together these used 3.7 vCPU-hours."]}}